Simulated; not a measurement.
{"formula": "VSiF6", "space_group": "R-3", "property": "magnetic ground state among collinear orders", "method": {"name": "r²SCAN+U (U = 1 eV on V)", "program": "dft", "known_error": "On oxides and halides with a U in our tests, it told rightly whether a magnet has a net moment or is an antiferromagnet in 158 of 184, missed measured ordered moments by 0.3 μB on average, and gave an order to 10 of 11 that really have none. Its competing phases and elements may have used one too. Put on one zero, their energies agreed within 0.13 meV per atom in nine of ten, but about one magnetic run in fifty ended in another state."}, "notes": ["The moments are spins alone, and a site's is that within a sphere whose radius is about 0.4 of its atom's shortest bond.", "In our tests on five chlorides and bromides, the gap in r²SCAN with a U was up to 1.5 eV too narrow. We have tested no fluoride, whose gap may be several eV too narrow."], "caution": "Some of these results are doubtful; see the notes after them.", "values": {"magnetic_order": "ferromagnetic", "kind_of_order_is_decided_in_this_method": false, "net_moment_μB_per_formula_unit": 3.0, "magnetisation_T": 0.38, "site_moments_μB": {"V": 2.31}, "list_of_orders": [{"order": "parallel spins", "energy_meV_per_magnetic_atom": 0}, {"order": "spins opposed in 2/3 of the V–V pairs at 4.93 Å and 1/3 at 5.22 Å", "energy_meV_per_magnetic_atom": 0.1}, {"order": "spins opposed in 2/3 of the V–V pairs at 4.93 Å and 2/3 at 5.22 Å", "energy_meV_per_magnetic_atom": 0.3}, {"order": "spins opposed in none of the V–V pairs at 4.93 Å and all at 5.22 Å", "energy_meV_per_magnetic_atom": 0.4}]}, "structure": {"cell": {"a": 4.933, "c": 13.118}, "sites": [["V", "3a", 0, 0, 0], ["Si", "3b", 0, 0, 0.5], ["F", "18f", 0.027, 0.2925, 0.5744]], "relaxed_in": "r²SCAN+U (U = 1 eV on V)", "starting_structure": "a calculated one from the Alexandria database"}, "ground_state": {"method": "r²SCAN+U", "program": "dft", "energy_above_hull_meV_per_atom": 0}, "notes_on_the_results": {"notes": ["By their coarse meshes of k-points, the list's energies can be several meV off.", "The lowest orders that were compared lie within 1 meV per magnetic atom of each other, so in this method the crystal would order only below about 10 K, if at all, unless other pairs of spins couple more strongly.", "The magnetic order is undecided, since the lowest states are too close to rank with confidence. One of them has opposed spins and no net moment, and the values are for another.", "This is the lowest state found from five collinear starts. The list's distances and energies, per V, are from rougher runs with fewer k-points, on the structure relaxed from parallel spins. With the full k-points, and relaxed only where that promised a gain, the best other state lies 0.1 meV per V higher. The gap depends on the order: in r²SCAN+U and on the same k-points, another state, with opposed spins and no net moment, has a gap that is 0.12 eV wider. The list leaves out the state without moments, which lies at +3418."]}}